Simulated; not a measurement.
{"formula": "K3AuO", "space_group": "Pm-3m", "property": "Seebeck coefficient against doping and temperature", "of": {"carriers": "electrons"}, "method": {"name": "Boltzmann equation at a constant relaxation time, on HSE06's bands with spin–orbit coupling, as our own script fitted them to its levels and r²SCAN's", "program": "The DFT code and BoltzTraP2 26.3.1", "known_error": "In our tests on 16 doped crystals with gaps under 1 eV in r²SCAN, it missed 66 measured coefficients by 20 μV/K in the median, and nine in ten by under 70."}, "notes": ["BoltzTraP2 interpolated the bands from 123 k-points that symmetry leaves distinct, and misses further points near the edges by about 1 meV.", "Each mass is that of one parabolic band with as many electrons and the same conductivity or Seebeck coefficient.", "While one sign of carrier conducts, the coefficient depends on how the relaxation time changes with energy, and not on its length. The second set of values has scattering in proportion to the density of states, which in doped crystals missed measurements by more, nearly always falling short, and sometimes had the wrong sign.", "The highest power factor is sought among the dopings of 10¹⁷ to 10²¹ per cm³ that give the coefficient the carriers' own sign, and leave the Fermi level within 0.5 eV of the gap.", "Doping only moves the Fermi level in the static crystal's bands, which is crude at 10²¹ per cm³. Phonon drag and polarons are left out, and whether the crystal can be so doped or so heated isn't calculated."], "caution": "The crystal's structure or ground state is in some doubt; see the notes after the results.", "structure": {"cell": {"a": 5.177}, "sites": [["K", "3c", 0, 0.5, 0.5], ["Au", "1a", 0, 0, 0], ["O", "1b", 0.5, 0.5, 0.5]], "relaxed_in": "r²SCAN+rVV10", "starting_structure": "a measured one from the Crystallography Open Database"}, "values": {"net_doping_per_cm3": [1e+18, 1e+19, 1e+20, 1e+21], "seebeck_coefficient_microvolt_per_K": {"300 K": [-481, -286, -116, -31], "600 K": [-575, -378, -191, -61], "900 K": [-628, -433, -241, -89]}, "seebeck_coefficient_with_scattering_by_density_of_states_microvolt_per_K": {"300 K": [-429, -236, -79, -13], "600 K": [-520, -324, -142, -27], "900 K": [-572, -376, -186, -42]}, "conductivity_over_relaxation_time_1e18_per_ohm_m_s": {"300 K": [0.069, 0.69, 6.6, 55], "600 K": [0.065, 0.65, 6.4, 54], "900 K": [0.062, 0.62, 6.1, 52]}, "undoped_seebeck_coefficient_microvolt_per_K": {"900 K": -540}, "undoped_seebeck_coefficient_with_scattering_by_density_of_states_microvolt_per_K": {"900 K": -775}, "undoped_conductivity_over_relaxation_time_1e18_per_ohm_m_s": {"900 K": 0.0058}, "undoped_carriers_of_each_sign_per_cm3": {"900 K": 7.8e+16}, "fermi_level_above_the_conduction_band_bottom_eV": {"300 K": [-0.08, -0.02, 0.08, 0.34], "600 K": [-0.22, -0.09, 0.05, 0.34], "900 K": [-0.38, -0.2, 0.0, 0.32]}, "conductivity_mass_in_electron_masses": {"300 K": [0.41, 0.41, 0.43, 0.51], "600 K": [0.43, 0.43, 0.44, 0.52], "900 K": [0.45, 0.46, 0.46, 0.54]}, "seebeck_mass_in_electron_masses": {"300 K": [0.91, 0.91, 0.93, 1.0], "600 K": [0.94, 0.94, 0.95, 1.0], "900 K": [0.97, 0.97, 0.98, 1.0]}, "highest_power_factor_over_relaxation_time_1e10_W_per_m_K2_s": {"300 K": 9.0, "600 K": 25, "900 K": 45}, "doping_at_that_power_factor_per_cm3": {"300 K": 8e+19, "600 K": 2e+20, "900 K": 4e+20}, "seebeck_coefficient_at_that_power_factor_microvolt_per_K": {"300 K": -133, "600 K": -130, "900 K": -136}, "gap_of_these_bands_eV": 1.39}, "ground_state": {"method": "r²SCAN+rVV10", "program": "dft", "energy_above_hull_meV_per_atom": 31, "magnetic_order": "none"}, "notes_on_the_results": {"notes": ["The bands are r²SCAN's, corrected by a fit to HSE06's own levels at 55 k-points. Near the edges the fit misses a point that is left out of it by about 2 meV, on average.", "The bands have a gap of 1.39 eV, against a gap of 0.62 eV in r²SCAN with spin–orbit coupling.", "Within 0.3 eV of their bottom, the conduction bands have minima at X (3 valleys). Valleys with a barrier of under 15 meV between them count as one.", "The undoped values hang on the gap, and the coefficient above all on the assumption that electrons and holes have the same relaxation time. At 900 K they hold only for a perfect crystal, since a real one's defects can outnumber so few carriers. At 300 and 600 K the gap is too wide for the sums to give them.", "The remaining notes are on the crystal's structure and ground state.", "Learned potentials relaxed some other structures of this formula and put them higher, and DFT didn't calculate them, so one may still be lower.", "In our tests on compounds of Rh, Ir, Pd, Pt or Au with oxygen or a halogen, so narrow a gap in r²SCAN+rVV10 was typically 45 to 65% narrower than HSE06's, which may itself be too wide."]}, "run_times": {"this_property": ["r²SCAN single point, 2 runs (5 atoms): 5 s (5×5×5 k-mesh) and 6 s (7×7×7 k-mesh) on 4 vCPUs (AMD EPYC).", "r²SCAN single point with band energies, 2 runs (5 atoms, 256 k-points): 8 s (bands at 45 k-points) and 8 s (bands at 6 k-points) on 4 vCPUs (AMD EPYC).", "r²SCAN+SOC single point with band energies, 4 runs (5 atoms, 128 k-points): from 12 s (bands at 8 k-points) to 23 s (bands at 29 k-points) on 4 vCPUs (Intel Xeon), summing to 64 s.", "r²SCAN+SOC single point with band energies (5 atoms, 128 k-points, bands at 103 k-points): 14 s on 16 vCPUs (Intel Xeon).", "Gaussian-process model of a hybrid's correction to the bands, 3 runs: 2 s each on 4 vCPUs (AMD EPYC), summing to 6 s.", "HSE06+SOC single point with band energies, 2 runs (5 atoms, 54 k-points, light settings): 25 s (bands at 27 k-points) and 81 s (bands at 20 k-points) on 16 vCPUs.", "BoltzTraP2, band interpolation and Boltzmann transport (5 atoms, 5 bands, 123 irreducible k-points): 4 s on 4 vCPUs (AMD EPYC).", "BoltzTraP2, band interpolation and search for valleys (5 atoms, 5 bands, 123 irreducible k-points): 2 s on 4 vCPUs (AMD EPYC).", "Together these used 39 vCPU-minutes."]}}